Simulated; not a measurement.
{"film": "amorphous InGaZnO₄ of low density (4.75 g/cm³)", "defect": "one added H", "method": "Plane-wave PAW DFT in VASP 6.6.1, with the potentials In_d, Ga_d_GW, Zn, O and H, at 450 eV, in a periodic amorphous cell of about 72 metal atoms, made self-consistent at the one k-point (¼, ¼, ¼). Each run begins with a rough one in PBEsol, which in a charged cell gives a BRMIX warning, as it starts from neutral atoms. Every run is a single point at a structure that r²SCAN relaxed in our DFT code, in a cell that a learned potential had quenched. A defect's structure is a minimum from a search about one site. It needn't be the lowest there, nor its charge the stable one. The cell has one defect for about 100 O, and a uniform background cancels any charge. Its O are matched to the perfect film's by the least movement, which also names any vacant site, and a distance from the defect is from the nearest of that site and its H. r²SCAN and LAK are meta-GGAs, and HSE06 is a screened hybrid. A quadrupole coupling, as NMR sees it, is C_Q = eQV_zz/h, where V_zz is the largest principal value in size of the electric field gradient at the nucleus, with the atoms at rest and no spin. η is that tensor's asymmetry, from 0 to 1, and near 1 the sign of C_Q means little. Q is 2.85783 for ²H, −25.58 for ¹⁷O, 772 for ¹¹⁵In, 107 for ⁷¹Ga and 122 for ⁶⁷Zn, in mb (Pyykkö, Mol. Phys. 116, 1328, 2018), the last good to 8%. The cores are frozen, so their polarisation is left out. The atoms described are any H, any hydroxyl's O, the nearest metal to any H on metal and, where electrons are trapped, the nearby metal or pair of metals whose spheres gain most s electrons in r²SCAN. Beside an H, those must also match the metals that hold the electrons in our DFT code. If that leaves no O or no metal, the most changed one is added, which is that within 4 Å whose 1s level the defect moves most, up or down. In, Ga and Zn count as bonded to O within 2.65, 2.35 and 2.5 Å, and to H within 2.45, 2.2 and 2.25, and H to O within 1.3.", "film's_making": "The film is modelled by 8 cubic, periodic and stoichiometric cells of 168 atoms, with no surface and no hydrogen of their own. A learned potential cooled each from a melt, at 10 K/ps from 1,900 to 700 K, in a swollen box that it then released, which left it less dense, with wider voids. r²SCAN relaxed the cells to zero pressure, though a cube keeps a shear stress of about 1 GPa, and aged them: it put a vacancy (neutral, and +2) or a proton at each O, or a hydride beside each metal atom, relaxed, undid that and relaxed again, and kept any form that was over 0.04 eV lower with no O–O or metal–metal bond. A wider search can still find lower ones. A sputtered or ALD film isn't made so, and its structure may differ.", "known_errors": "Against PySCF's r²SCAN with all electrons in 11 small molecules, the gradients at In, Ga and Zn were on average 10 to 12% too small with the usual potentials, and 2 to 4% with semicore ones, which free the next s and p shells. With either they were about 4% too small at O, and 3% too large at H. In four cells of amorphous InGaZnO₄, semicore potentials raised In's by 10%, Ga's by 9% and Zn's by 4%. No value here is corrected for that. In five defects' cells with the usual potentials, a cutoff of 600 eV or four k-points moved an element's in r²SCAN by under 1% on average. No larger cell was tried, and no second code has repeated a film.", "lab_check": "Against seven measured couplings of Zn, Ga and O in crystalline oxides and hydroxides, r²SCAN's median miss was 20%, which misses our bar of 15%, LAK's 20% and HSE06's 18%. r²SCAN's were 20 to 26% too small at three Ga, 43% at the one Zn, and up to 17% too large at three O. With semicore potentials, which we tried afterwards, its median miss was 18%. We found none at In or H, or in a film.", "series": "Quadrupole couplings: added H atoms in amorphous InGaZnO₄ of low density (4.75 g/cm³)", "cell": {"name": "cell 3, site 133", "atoms_with_no_defect": "In24 Ga24 Zn24 O96", "side_Å": 13.65, "film's_density_g/cm³": 4.75}, "charge": "−1", "hydrogen_is": "a hydroxyl", "atoms_within_4_Å_of_the_defect_or_described_below,_by_their_numbers_in_this_cell,_xyz_in_Å": "H 168: 0.00 0.00 0.00; O 87: -0.90 -0.07 0.37; Zn 57: -1.65 -1.84 -0.19; O 133: 2.25 -0.76 0.77; O 154: 0.12 -2.73 0.02; In 12: -0.70 0.20 2.68; Ga 33: 1.30 -2.25 1.38; In 1: -1.78 2.21 0.78; O 107: 1.13 1.28 2.52; O 72: 0.43 -1.63 2.87; O 98: 0.06 3.35 0.78; Ga 40: 2.69 0.39 2.16; O 106: -2.19 -1.82 -2.11; Ga 37: 0.91 -3.09 -1.60; O 161: 0.56 -2.09 -3.11; O 77: -2.20 3.06 -1.14; O 101: -3.71 0.44 -1.32", "about_this_form": ["In r²SCAN this form's highest filled level lies over the conduction edge or within 0.3 eV of it, so in a larger cell the band may take its electrons.", "Its H is bonded as at charge +1, and metals nearby trap the two further electrons. Except in Ga-rich films with no In, such forms nearly always lie over their site's form at +1 in HSE06, even with the Fermi level at the conduction edge.", "The film doesn't go back once this defect is undone, so its changes include a lasting rearrangement."], "nuclei": [{"nucleus": "²H of atom 168", "is": "a hydroxyl's H", "neighbours_(and_how_many_O_each_metal_has)": "nearest O at 0.971 and 2.50 Å; its O has Zn at 2.00 Å (4 O), In at 2.33 Å (5 O), In at 2.48 Å (4 O)", "C_Q_MHz": {"r²SCAN": 0.291, "LAK": 0.291, "HSE06": 0.293}, "η": {"r²SCAN": 0.03, "LAK": 0.03, "HSE06": 0.03}}, {"nucleus": "¹⁷O of atom 87", "is": "a hydroxyl's O", "neighbours_(and_how_many_O_each_metal_has)": "Zn at 2.00 Å (4 O), In at 2.33 Å (5 O), In at 2.48 Å (4 O); H at 0.971 Å", "from_the_defect_Å": 0.97, "in_the_perfect_film": "Zn at 1.97 Å (4 O), In at 2.03 Å (4 O), In at 2.15 Å (6 O)", "moved_from_there_Å": 0.77, "in_the_perfect_film_in_r²SCAN": {"C_Q_MHz": 6.44, "η": 0.55}, "C_Q_MHz": {"r²SCAN": -6.36, "LAK": -6.62, "HSE06": -6.39}, "η": {"r²SCAN": 0.27, "LAK": 0.22, "HSE06": 0.22}}, {"nucleus": "¹¹⁵In of atom 1", "is": "a metal with a share of the trapped electrons", "neighbours": "O at 2.14, 2.16, 2.45 and 2.48 Å; nearest metal In at 2.97 Å", "from_the_defect_Å": 2.95, "in_the_perfect_film": "O at 2.03, 2.04, 2.07 and 2.25 Å; nearest metal Ga at 3.25 Å", "moved_from_there_Å": 0.42, "s_electrons_gained_in_r²SCAN": 0.17, "in_the_perfect_film_in_r²SCAN": {"C_Q_MHz": 385, "η": 0.65}, "C_Q_MHz": {"r²SCAN": 352, "LAK": 349, "HSE06": 372}, "η": {"r²SCAN": 0.66, "LAK": 0.7, "HSE06": 0.7}}, {"nucleus": "¹¹⁵In of atom 12", "is": "a metal with a share of the trapped electrons", "neighbours": "O at 2.14, 2.16, 2.18, 2.33 and 2.41 Å; nearest metal In at 2.97 Å", "from_the_defect_Å": 2.78, "in_the_perfect_film": "O at 2.13, 2.14, 2.15, 2.19, 2.25 and 2.43 Å; nearest metal Ga at 3.09 Å", "moved_from_there_Å": 0.18, "s_electrons_gained_in_r²SCAN": 0.08, "in_the_perfect_film_in_r²SCAN": {"C_Q_MHz": 98, "η": 0.94}, "C_Q_MHz": {"r²SCAN": 216, "LAK": 221, "HSE06": 230}, "η": {"r²SCAN": 0.32, "LAK": 0.25, "HSE06": 0.25}}], "other_atoms_within_4_Å": {"columns": "the atom (and its neighbours), its distance from the defect in Å, C_Q in MHz in the perfect film in r²SCAN, the same here in r²SCAN, LAK and HSE06, and η here in r²SCAN", "rows": ["Zn 57 (4 O) 2.47 11.0 -12.6 -12.7 -13.2 0.53", "O 133 (Ga2Zn) 2.50 4.48 3.41 3.12 3.53 0.66", "O 154 (Ga2Zn) 2.74 5.82 5.41 5.02 5.59 0.44", "Ga 33 (4 O) 2.94 -4.1 -7.9 -7.9 -8.3 0.66", "O 107 (InGa2) 3.05 5.29 5.54 5.08 5.77 0.42", "O 72 (In2Ga) 3.33 5.12 5.14 4.81 5.35 0.38", "O 98 (In2Ga) 3.44 5.48 4.32 3.97 4.45 0.20", "Ga 40 (4 O) 3.47 -8.9 -8.6 -8.6 -9.1 0.65", "O 106 (Ga2Zn) 3.54 5.86 5.91 5.42 6.12 0.39", "Ga 37 (4 O) 3.59 -11.2 12.7 12.7 13.2 0.80", "O 161 (Ga2Zn) 3.79 5.29 5.13 4.82 5.24 0.23", "O 77 (In2Ga) 3.94 5.92 6.21 5.76 6.42 0.05", "O 101 (Ga3) 3.96 4.86 4.88 4.53 5.09 0.21"]}, "run_times": ["r²SCAN ground state, with core levels and field gradients, in VASP, 2 runs (168 to 169 atoms): 791 to 928 s each on 16 vCPUs (Intel Xeon).", "LAK ground state, with core levels and field gradients, in VASP (169 atoms): 1,453 s on 16 vCPUs (AMD EPYC).", "HSE06 ground state, with core levels and field gradients, in VASP (169 atoms): 3,118 s on 16 vCPUs (Intel Xeon)."]}